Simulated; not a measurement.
{"formula": "SrPdCuSi2", "space_group": "I-4m2", "property": "optical response and colour of a metal", "method": {"name": "r²SCAN", "program": "dft", "known_error": "In our tests on 21 metals, its reflectance near 633 nm missed the measured one by 4 percentage points in the median, but by 19 to 28 in copper, TiN and AuAl₂, and in an earlier test by 38 in VN."}, "notes": ["The spectrum is that of independent particles, without local fields or spin–orbit coupling. The free electrons' damping isn't calculated, but taken as 0.1 eV. The transitions between bands are smeared by 0.1 eV, and their lifetimes, which would smooth peaks and dips, are left out.", "A reflectance is a flat surface's at normal incidence, and the colour is that of its mirror reflection in daylight. They and ε are means over polarisations. The film is free-standing and has that mean ε, and the sunlight is AM1.5G. The sphere is far smaller than the wavelength, and a value for a range is a mean over photon energy. The dip is the lowest clear local minimum from 390 to 750 nm, and its place is only rough.", "r²SCAN puts the filled d bands of Cu too high, so any transitions from them begin too low, in a true metal by some tenths of an eV.", "The lowest plasmon is taken as the first energy at which ε₁ rises through zero with an ε₂ under 2, or under 5 if that zero is sharp. The strongest peak of energy loss can lie far higher."], "structure": {"cell": {"a": 4.253, "c": 9.903}, "sites": [["Sr", "2a", 0, 0, 0], ["Pd", "2c", 0, 0.5, 0.25], ["Cu", "2d", 0, 0.5, 0.75], ["Si", "4e", 0, 0, 0.375]], "relaxed_in": "r²SCAN", "starting_structure": "a calculated one, made by putting other elements into a structure from the Materials Project or the Crystallography Open Database and relaxing it with the learned potential PET-OMat"}, "values": {"unscreened_plasma_energy_of_free_electrons_eV": 5.52, "least_unscreened_plasma_energy_over_polarisations_eV": 5.16, "polarisation_of_plasmon_and_onset": "along c", "lowest_plasmon_eV": 2.74, "interband_onset_eV": null, "width_of_clear_window_above_plasmon_eV": 0.0, "reflectance_percent": {"450 nm": 28, "550 nm": 48, "633 nm": 59, "650 nm": 60}, "permittivity_at_633_nm": {"ε1": -6.1, "ε2": 9.0}, "dip_in_reflectance": {"wavelength_nm": 450, "reflectance_percent": 28}, "interband_ε2": {"0.5 eV": 38, "0.75 eV": 24, "1 eV": 16, "1.25 eV": 14, "1.5 eV": 11, "2 eV": 7.9, "3 eV": 9.7, "5 eV": 6.4}, "plasmonic_quality_−ε1/ε2_at_633_nm": 0.68, "colour_CIELAB": {"L*": 75, "a*": -1, "b*": 19, "C*": 19}, "sunlight_absorbed_by_an_opaque_piece_percent": 40, "daylight_through_a_10_nm_film_percent": 48, "width_of_hyperbolic_range_eV": 0.0, "absorption_of_a_small_sphere_in_water_um2_per_um3": {"400 to 700 nm": 27, "700 to 1350 nm": 7.3}, "mean_interband_ε2_from_800_to_2500_nm": 19}, "ground_state": {"method": "r²SCAN", "program": "dft", "energy_above_hull_meV_per_atom": 16, "magnetic_order": "none"}, "notes_on_the_results": {"notes": ["The free electrons' plasma energy is 5.52 eV (5.2 across c and 6.2 along c). The plasmon is given for light polarised along c, where the crystal conducts best. With the transitions between bands, the lowest plasmon lies at 2.74 eV, where that polarisation's ε₁ rises through zero and ε₂, with the free electrons' part, is 3.4. With such a loss a zero counts only if its width is under a fifth of its energy, and this one's width is 0.50 eV. By axis, the lowest plasmons are: none under 8 eV (a zero at 2.15 eV is too damped) across c and 2.74 eV along c.", "Up to 8 eV, the mean ε₂ of the transitions between bands has a local peak of 10 at 3.1 eV. For light polarised along c, the ε₂ of the transitions between bands is already over 1 at 0.3 eV, the lowest energy that is looked at, so no onset is given. It is over 1 at the plasmon, so no clear window, in which it would stay under 1, opens there.", "At 633 nm, by axis, ε is −4.1 + 9.4i across c and −10 + 8.2i along c. Depending on the polarisation, it reflects 53% across c and 71% along c, a contrast of 18 points.", "Between 0.5 and 5 eV, a small sphere of it in water absorbs with its most prominent peak at 2.55 eV, where its cross-section for each volume is 46 μm² per μm³ and ε is −3.0 + 3.1i for the polarisation that absorbs most. By 5 eV that cross-section has risen further, to 74. The sphere's plasmon needs ε₁ near −3.5 and a small ε₂.", "From 6.09 eV to 6.74 eV, ε₁ is negative for one polarisation and positive for another, and that is the widest of several such stretches. But to count as hyperbolic it has to be larger in size than ε₂ in both, and no such range is 0.05 eV wide. Within that stretch it comes nearest at 6.25 eV, where ε is −0.38 + 5.3i across c and 0.33 + 4.7i along c."]}, "run_times": {"this_property": ["r²SCAN single point with independent-particle optics (5 atoms, 600 k-points, 66 bands, k·p interpolation between the k-points): 45 s on 4 vCPUs (AMD EPYC)."]}}